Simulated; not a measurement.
{"reaction": "TiCl3(NEtMe) → TiCl3 + NEtMe", "what": "Loss of NEtMe from trichloro(ethylmethylamido)titanium as a radical, in the gas", "ligands": {"NEtMe": "ethylmethylamido"}, "about": "Each species is calculated as one uncharged molecule in vacuum, in its lowest form found, whatever its form in a real solid, liquid or vapour. Molecules are chosen to fill series, and some have never been made.", "series": ["Loss of NEtMe from MCl3(NEtMe) as a radical, in the gas", "Loss of X from TiCl3X as a radical, in the gas", "Loss of NEtMe from Ti(NEtMe)Z3 as a radical, in the gas"], "method": {"program": "The DFT code, in Gaussian basis sets, with all electrons and scalar relativity (X2C).", "structures": "Shapes, conformers and spins were searched with the learned potential OrbMol-v2. The lowest few of each spin were then relaxed in PBE0-D3(BJ), which also gave the harmonic vibrations. That used x2c-TZVPPall on C and H, and the energies' basis on other atoms.", "energies": "Single points on those structures, each with a search for lower electronic states, in x2c-TZVPPall (quadruple zeta from K on) with added diffuse functions, and with no counterpoise correction. Open shells are unrestricted, and so is a singlet where that lowers it. Each species has the spin that is lowest in ωB97M-V, which is the main method. ωB97M(2) is a double hybrid. Its second-order term can fail badly for a partly filled d shell, above all in the first row.", "CCSD(T)": "On restricted Hartree–Fock orbitals, in x2c-TZVPPall, plus MP2's change on going to x2c-QZVPPall with added diffuse functions. Hf to Hg instead have cc-pwCVTZ-PP and cc-pwCVQZ-PP, with core potentials. The valence is correlated, with any shells just under it, and the rest is frozen. It isn't extrapolated to a complete basis.", "thermal_terms": "An ideal gas at 1 bar, of rigid rotors with PBE0-D3(BJ)'s unscaled harmonic vibrations. The entropy of modes under about 100 cm⁻¹ is damped by Grimme's formula. Only one conformer counts, so entropies and free energies of floppy molecules are rough. All the methods share these terms, and the spin–orbit shift.", "charges_and_bond_orders": "Intrinsic charges and spin populations come from the DFT code's own form of intrinsic atomic orbitals, and bond orders are Wiberg–Mayer indices in similar orbitals.", "spin_orbit_coupling": "Only degenerate radicals' first-order lowering is counted, from their PBE0 orbitals, or for a free atom from the DFT code's built-in PBE atom."}, "check_against_measurements": "This reaction counts as unchecked, as the check had too few cases like it. On 30 measured transition metals' bond enthalpies (nearly all to F, Cl or methyl, and none of them to Zr or Hf), ωB97M-V is off by a mean of 18 kJ/mol (4.8%), and passes the marks that were set beforehand.", "check_of_the_search": "Of 139 random reactions that were searched again, with 2.5 times the effort and other random starts, 0 of 263 species and 2 of 32 saddles came out over 4 kJ/mol lower. The largest fall in a barrier was 41 kJ/mol (13%). The reaction enthalpies moved by a mean of 0.1 kJ/mol (0.04%). That leaves out 1 whose repeat hadn't ended.", "doubts": ["Some of these results are doubtful; see the notes after them."], "products_less_reactants": {"enthalpy_at_298_K_kJ_per_mol": {"ωB97M-V": 281.1, "PBE0-D3(BJ)": 290.3, "r²SCAN-D4": 308.8, "ωB97M(2)": 317.5, "CCSD(T)": 323.5}, "agreement": "The 5 values agree on its sign. They span 42 kJ/mol, or 15% of ωB97M-V's.", "its_parts_kJ_per_mol": {"ωB97M-V electronic energy": 293.5, "spin–orbit shift": 0.0, "PBE0-D3(BJ) zero-point energy": -13.9, "heating to 298 K": 1.5}, "PBE0-D3(BJ)_entropy_at_298_K_J_per_mol_K": 184, "ωB97M-V_Gibbs_energy_at_1_bar_kJ_per_mol": {"298 K": 226, "500 K": 188, "700 K": 152}, "D3(BJ)_dispersion's_part_of_PBE0's_value_kJ_per_mol": 21.6}, "the_broken_bond_in_PBE0-D3(BJ)": {"ligand": "NEtMe", "distances_Å": {"Ti–N": 1.823}, "bond_order": 1.21, "relaxed_force_constant_N_per_m": 395, "ligand's_intrinsic_charge_e": -0.08, "ligand's_Bader_charge_e": -0.3, "electronic_energy_to_part_the_unrelaxed_fragments_kJ_per_mol": 337, "their_relaxation_afterwards_kJ_per_mol": {"the rest": -23, "the ligand": -11}}, "ceilings_on_the_rate": {"method": "A rough ceiling, as no path was searched: the equilibrium constant, times the rate at which the two products would rejoin if every collision of hard spheres 5 Å across did so, and at most kT/h. A barrier to rejoining, a change of spin or the need to line up makes the real rate lower, perhaps by powers of ten. It's the forward rate alone, in the high-pressure limit, so a small molecule at a reactor's pressure can be far slower, and a surface far faster. The rates aren't checked against measurements, and an error of 10 kJ/mol changes one 8-fold at 300 °C. The methods share their entropies, whose error can be tenfold too, and isn't in the spread.", "200 °C": {"log10_of_the_rate_per_s": {"ωB97M-V": -11.6, "PBE0-D3(BJ)": -12.6, "r²SCAN-D4": -14.6, "ωB97M(2)": -15.6, "CCSD(T)": -16.3}, "spread_across_methods_in_powers_of_ten": 4.7, "in_ωB97M-V": {"set_by": "the products' parting", "ΔH_kJ_per_mol": 279, "log10_of_the_prefactor_of_exp(−ΔH/RT)_per_s": 19.3}}, "300 °C": {"log10_of_the_rate_per_s": {"ωB97M-V": -6.2, "PBE0-D3(BJ)": -7.0, "r²SCAN-D4": -8.7, "ωB97M(2)": -9.5, "CCSD(T)": -10.1}, "spread_across_methods_in_powers_of_ten": 3.9, "in_ωB97M-V": {"set_by": "the products' parting", "ΔH_kJ_per_mol": 278, "log10_of_the_prefactor_of_exp(−ΔH/RT)_per_s": 19.2}}, "400 °C": {"log10_of_the_rate_per_s": {"ωB97M-V": -2.5, "PBE0-D3(BJ)": -3.2, "r²SCAN-D4": -4.6, "ωB97M(2)": -5.3, "CCSD(T)": -5.7}, "spread_across_methods_in_powers_of_ten": 3.3, "in_ωB97M-V": {"set_by": "the products' parting", "ΔH_kJ_per_mol": 277, "log10_of_the_prefactor_of_exp(−ΔH/RT)_per_s": 19.0}}}, "species": [{"species": "TiCl3(NEtMe)", "name": "trichloro(ethylmethylamido)titanium", "formula": "C3H8Cl3NTi", "spin": "singlet", "starts_relaxed": {"by the learned potential": 24, "by DFT, until clearly higher": 2}, "in_PBE0-D3(BJ)": {"bonds_to_the_centre": [{"ligand": "Cl", "count": 2, "distances_Å": {"Ti–Cl": 2.207}, "bond_order": 0.93, "relaxed_force_constant_N_per_m": 230, "ligand's_intrinsic_charge_e": -0.4}, {"ligand": "Cl", "count": 1, "distances_Å": {"Ti–Cl": 2.189}, "bond_order": 1.01, "relaxed_force_constant_N_per_m": 242, "ligand's_intrinsic_charge_e": -0.36}, {"ligand": "NEtMe", "count": 1, "distances_Å": {"Ti–N": 1.823}, "bond_order": 1.21, "relaxed_force_constant_N_per_m": 395, "ligand's_intrinsic_charge_e": -0.08}], "angles_degrees": {"Cl–Ti–Cl": [110, 111, 112], "Cl–Ti–N": [107, 108]}, "centre's_charge_e": {"intrinsic": 1.22, "Bader": 2.07}, "dipole_moment_D": 4.28, "highest_filled_level_eV": -7.59, "orbital_gap_eV": 4.8, "zero_point_energy_kJ_per_mol": 301.4, "entropy_at_298_K_J_per_mol_K": 463, "strongest_harmonic_infrared_bands_[cm⁻¹,km/mol]": [[482, 146], [492, 141], [641, 54], [1021, 66], [3017, 62]], "atoms_Å": "Ti 0.000 0.000 0.000; Cl -0.877 -1.426 -1.439; Cl 0.336 1.959 -0.917; Cl 1.854 -0.828 0.867; C -0.954 -0.999 3.506; C -1.438 -1.020 2.069; N -1.197 0.228 1.355; C -1.960 1.370 1.796; H -1.121 -1.973 3.968; H -1.485 -0.254 4.099; H 0.114 -0.779 3.544; H -2.510 -1.250 2.012; H -0.932 -1.832 1.532; H -3.031 1.141 1.771; H -1.693 1.654 2.818; H -1.770 2.221 1.145"}}, {"species": "TiCl3", "name": "titanium trichloride", "formula": "Cl3Ti", "spin": "doublet", "⟨S²⟩_in_ωB97M-V": 0.753, "starts_relaxed": {"by the learned potential": 16, "by DFT, until clearly higher": 5}, "in_PBE0-D3(BJ)": {"bonds_to_the_centre": [{"ligand": "Cl", "count": 3, "distances_Å": {"Ti–Cl": 2.19}, "bond_order": 0.99, "relaxed_force_constant_N_per_m": 248, "ligand's_intrinsic_charge_e": -0.4}], "angles_degrees": {"Cl–Ti–Cl": [120]}, "centre's_charge_e": {"intrinsic": 1.18, "Bader": 1.81}, "centre's_intrinsic_spin_population": 1.08, "dipole_moment_D": 0.0, "highest_filled_level_eV": -7.67, "orbital_gap_eV": 4.49, "zero_point_energy_kJ_per_mol": 9.9, "entropy_at_298_K_J_per_mol_K": 333, "strongest_harmonic_infrared_bands_[cm⁻¹,km/mol]": [[503, 340]], "atoms_Å": "Ti 0.000 0.000 0.000; Cl 0.498 -2.129 0.122; Cl -1.982 0.623 -0.694; Cl 1.484 1.506 0.572"}}, {"species": "NEtMe", "name": "ethylmethylaminyl radical", "formula": "C3H8N", "smiles": "CC[N]C", "spin": "doublet", "⟨S²⟩_in_ωB97M-V": 0.754}], "notes_on_the_results": {"doubts": ["ωB97M-V's reaction energy is 42 kJ/mol below CCSD(T)'s 336 (both electronic), so the main value is unsure."]}, "run_times": ["search over shapes, conformers and spins, with the learned potential OrbMol-v2, 3 runs (4 to 16 atoms): 17 to 64 s each on 4 vCPUs (AMD EPYC, Intel Xeon).", "PBE0-D3(BJ) relaxations and vibrations, in the DFT code (16 atoms): 308 s on 8 vCPUs (AMD EPYC).", "single points in four functionals, with PBE0's charges and bond orders, in the DFT code (16 atoms): 161 s on 8 vCPUs (AMD EPYC).", "PBE0-D3(BJ) relaxations and vibrations, in the DFT code, 2 runs (4 to 12 atoms): 32 to 280 s each on 4 vCPUs (AMD EPYC).", "single points in four functionals, with PBE0's charges and bond orders, in the DFT code, 2 runs (4 to 12 atoms): 47 to 59 s each on 4 vCPUs (AMD EPYC).", "CCSD(T) in a triple-zeta basis, and MP2 in a quadruple-zeta one, in the DFT code (16 atoms): 532 s on 16 vCPUs (AMD EPYC).", "CCSD(T) in a triple-zeta basis, and MP2 in a quadruple-zeta one, in the DFT code, 2 runs (4 to 12 atoms): 94 to 104 s each on 8 vCPUs (AMD EPYC).", "PBE0-D3(BJ) single points of the two unrelaxed fragments, in the DFT code (4 atoms): 17 s on 4 vCPUs (AMD EPYC)."]}